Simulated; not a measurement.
{"formula": "Na2MgB4N4H20", "space_group": "I4_1/a", "property": "Seebeck coefficient against doping and temperature", "of": {"carriers": "holes"}, "method": {"name": "Boltzmann equation at a constant relaxation time, on r²SCAN's bands with spin–orbit coupling", "program": "The DFT code and BoltzTraP2 26.3.1", "known_error": "In our only tests with gaps over 1 eV in r²SCAN, on three oxides and TiCoSb, whose gaps reach 2.2 eV, it fell short of all 14 measured coefficients, typically by a third."}, "notes": ["BoltzTraP2 interpolated the bands from 56 k-points that symmetry leaves distinct, and misses further points near the edges by about 1 meV.", "Each mass is that of one parabolic band with as many holes and the same conductivity or Seebeck coefficient.", "The values without an axis are for grains of all orientations side by side.", "While one sign of carrier conducts, the coefficient depends on how the relaxation time changes with energy, and not on its length. The second set of values has scattering in proportion to the density of states, which in doped crystals missed measurements by more, nearly always falling short, and sometimes had the wrong sign.", "Doping only moves the Fermi level in the static crystal's bands, which is crude at 10²¹ per cm³. Phonon drag and polarons are left out, and whether the crystal can be so doped or so heated isn't calculated.", "The remaining notes are on the crystal's structure and ground state.", "The gap in r²SCAN is typically 20 to 30% too narrow, by our tests."], "caution": "Some of these results are doubtful; see the notes after them.", "structure": {"origin_choice": 2, "cell": {"a": 9.368, "c": 12.299}, "sites": [["Na", "8c", 0, 0, 0], ["Mg", "4b", 0, 0.25, 0.625], ["B", "16f", 0.0444, 0.0049, 0.2288], ["N", "16f", 0.1302, 0.3769, 0.7221], ["H", "16f", -0.0115, 0.4081, 0.2992], ["H", "16f", 0.0675, 0.0831, 0.4646], ["H", "16f", 0.0653, 0.0417, 0.8122], ["H", "16f", 0.1126, 0.0684, 0.158], ["H", "16f", 0.1612, 0.0302, 0.5667]], "relaxed_in": "r²SCAN", "starting_structure": "a measured one from the Crystallography Open Database"}, "values": {"net_doping_per_cm3": [1e+18, 1e+19, 1e+20, 1e+21], "seebeck_coefficient_microvolt_per_K": {"300 K": [766, 568, 369, 171], "600 K": [815, 616, 418, 218], "900 K": [837, 639, 440, 240]}, "seebeck_coefficient_with_scattering_by_density_of_states_microvolt_per_K": {"300 K": [765, 567, 369, 172], "600 K": [819, 621, 422, 224], "900 K": [845, 647, 448, 249]}, "seebeck_coefficient_by_axis_microvolt_per_K": {"a": {"300 K": [762, 563, 365, 165], "600 K": [807, 608, 410, 210], "900 K": [830, 632, 433, 233]}, "c": {"300 K": [862, 664, 466, 273], "600 K": [891, 692, 494, 290], "900 K": [887, 688, 489, 286]}}, "conductivity_over_relaxation_time_1e18_per_ohm_m_s": {"300 K": [0.004, 0.039, 0.39, 3.6], "600 K": [0.0028, 0.028, 0.28, 2.7], "900 K": [0.0023, 0.023, 0.22, 2.1]}, "conductivity_over_relaxation_time_by_axis_1e18_per_ohm_m_s": {"a": {"300 K": [0.0057, 0.057, 0.56, 5.0], "600 K": [0.0039, 0.039, 0.38, 3.6], "900 K": [0.003, 0.03, 0.29, 2.8]}, "c": {"300 K": [0.00053, 0.0053, 0.053, 0.58], "600 K": [0.0008, 0.008, 0.081, 0.85], "900 K": [0.00085, 0.0086, 0.086, 0.87]}}, "fermi_level_below_the_valence_band_top_eV": {"300 K": [-0.19, -0.13, -0.07, 0.0], "600 K": [-0.41, -0.29, -0.17, -0.05], "900 K": [-0.65, -0.47, -0.29, -0.11]}, "conductivity_mass_in_electron_masses": {"300 K": [7.1, 7.1, 7.2, 7.9], "600 K": [9.9, 9.9, 10, 11], "900 K": [12, 12, 13, 13]}, "seebeck_mass_in_electron_masses": {"300 K": [8.3, 8.3, 8.2, 7.4], "600 K": [6.0, 6.0, 6.0, 5.6], "900 K": [4.8, 4.8, 4.7, 4.5]}, "highest_power_factor_over_relaxation_time_1e10_W_per_m_K2_s": {"300 K": 10, "600 K": 13, "900 K": 12}, "doping_at_that_power_factor_per_cm3": {"300 K": 8e+20, "600 K": 1e+21, "900 K": 1e+21}, "seebeck_coefficient_at_that_power_factor_microvolt_per_K": {"300 K": 187, "600 K": 218, "900 K": 240}, "gap_of_these_bands_eV": 5.6}, "ground_state": {"method": "r²SCAN", "program": "dft", "energy_above_hull_meV_per_atom": 37, "magnetic_order": "none"}, "notes_on_the_results": {"notes": ["The holes are so heavy that they may hop rather than move in bands, which the calculation assumes.", "The bands have a gap of 5.60 eV, against a gap of 5.60 eV without spin–orbit coupling.", "Within 0.3 eV of their top, the valence bands have maxima at the zone-boundary point k = (0.5, 0, 0.5) (2 valleys), at the zone-boundary point k = (0, 0, 1) (one valley, 0.02 eV lower) and at the zone-boundary point k = (0, 0, 1) (one valley, shared by 2 bands, 0.06 eV lower). Here k is in the reciprocal axes of the conventional cell. Valleys with a barrier of under 15 meV between them count as one.", "The highest power factor is sought among the dopings of 10¹⁷ to 10²¹ per cm³ that give the coefficient the carriers' own sign, and leave the Fermi level within 0.5 eV of the gap. At 600 and 900 K it is still rising at one of those limits."]}, "run_times": {"this_property": ["r²SCAN+SOC single point with band energies, 3 runs (62 atoms, 16 k-points): from 17 s (bands at 14 k-points) to 38 s (bands at 71 k-points) on 16 vCPUs, summing to 72 s.", "BoltzTraP2, band interpolation and Boltzmann transport (62 atoms, 17 bands, 56 irreducible k-points): 4 s on 4 vCPUs (AMD EPYC).", "BoltzTraP2, band interpolation and search for valleys (62 atoms, 17 bands, 56 irreducible k-points): 2 s on 4 vCPUs (AMD EPYC).", "Together these used 20 vCPU-minutes."]}}